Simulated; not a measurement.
{"formula": "Cu2HgSnTe4", "space_group": "I-42m", "property": "point defect", "of": {"defect": "Cu on Sn's site"}, "method": {"name": "HSE06 supercell at one k-point, with the atoms held where r²SCAN+rVV10 left them after a search in PBEsol, and corrected for its size", "program": "VASP 6.6.1, with our DFT code for the band gap and the permittivities, and pydefect 0.10.1 for the correction", "known_error": "This sort of defect wasn't checked systematically, but donors' levels deeper than 0.1 eV were 0.3 eV from measured ones on average, and anion vacancies' 0.5 eV; those tests had no host whose gap r²SCAN closes."}, "notes": ["Charges from +1 to −3 were calculated, in a supercell of 48 atoms whose images lie 11.6 Å apart. There, at one mean-value k-point, away from Γ, VASP relaxed 14 defect structures with PBEsol, and then, with r²SCAN+rVV10, the best at each charge that the defect held. A relaxation stops, often at its first step in the second functional, once it is predicted to gain under 4 meV more in the first or 8 meV in the second, and that gain is counted. One that runs out of steps may have up to 50 meV left. The size correction (after Kumagai and Oba) uses a static permittivity of 13.0 to 14.7 by axis, from our DFT code's perturbation theory with r²SCAN. That functional gives this crystal next to no gap, so the permittivity is a rough one, from a coarse k-mesh that avoids the points of high symmetry, and with the response to a field in HSE06.", "Where Cu has a partly filled d or f shell, its levels are less sure, since its structures and spins are r²SCAN's, and a hybrid too can misplace such a shell.", "Only the nearest neighbours are listed, so longer bonds may be left out.", "The remaining notes are on the crystal's structure and ground state.", "r²SCAN+rVV10 puts Cu's and Ag's filled d levels too high, so such a compound's gap is typically 0.6 to 1.1 eV too narrow, and can close."], "caution": "Some of these results are doubtful; see the notes after them.", "values": {"host_band_gap_eV": 0.39}, "structure": {"cell": {"a": 6.22, "c": 12.295}, "sites": [["Cu", "4d", 0, 0.5, 0.25], ["Hg", "2a", 0, 0, 0], ["Sn", "2b", 0, 0, 0.5], ["Te", "8i", 0.2476, 0.2476, 0.3574]], "relaxed_in": "r²SCAN+rVV10", "starting_structure": "a calculated one from the Materials Project"}, "ground_state": {"method": "r²SCAN+rVV10", "program": "our DFT code", "energy_above_hull_meV_per_atom": 2, "magnetic_order": "none"}, "notes_on_the_results": {"notes": ["VASP then ran HSE06 on five of the defect's structures and on the perfect cell, with the atoms held. Those are the states that were stable in r²SCAN or might become so, and the hybrid hasn't tested any other charge. The valence-band top is the perfect cell's highest level, moved by r²SCAN's step from its k-point to the true top, and the gap of 0.4 eV is HSE06's by our DFT code. Spin–orbit coupling is left out, and may narrow that gap by up to a few tenths of an eV.", "A carrier is widely spread in the hybrid. In so small a cell its exchange with itself and the size correction then make its level too deep, so that isn't settled.", "As the Fermi level rises through the gap, the defect's charge seems to go from 0 to −1. (0/−1) isn't settled, and came out 0.14 eV above the valence-band top and 0.25 eV below the conduction-band bottom. No positive state was found to be stable in the gap (though the crossing (+1/0) lies only 0.13 eV inside the valence band).", "Counting from the valence-band top, the study from r²SCAN+rVV10's energies, in the same gap, has (0/−1) shallow, about 0.025 eV from the valence-band top by a hydrogen-like model; (−1/−2) at 0.32 eV.", "At a charge of −1, it has 4 Te at 2.55 to 2.58 Å, where Sn had 4 Te at 2.80 Å. At a charge of 0, with one unpaired electron and 38% of the atoms' spin on three Te and one Cu, it has 4 Te at 2.55 to 2.58 Å, where Sn had 4 Te at 2.80 Å.", "At a charge of 0 and −1 a carrier has a wide orbital, which in so small a cell gains up to 0.09 eV too much by exchange with itself, so it may be bound that much less.", "The closed shell at a charge of −3 didn't come out stable, but may be, since in r²SCAN the size correction and the valence-band top's move to HSE06's come to over two thirds of its level's height.", "In r²SCAN+rVV10 the crystal's bands meet or nearly do, so its step to the valence-band top is rough."]}, "run_times": {"this_property": ["Our DFT code, r²SCAN single point, 2 runs (8 atoms): 10 s (36 k-points) and 32 s (392 k-points) on 4 vCPUs (Intel Xeon).", "Our DFT code, r²SCAN single point with band energies, 2 runs (8 atoms, 200 k-points): 13 s (bands at 100 k-points) and 20 s (bands at 301 k-points) on 16 vCPUs (AMD EPYC).", "Our DFT code, r²SCAN single point with band energies, 2 runs (8 atoms): 13 s (75 k-points, bands at 4 k-points) and 23 s (200 k-points, bands at 7 k-points) on 4 vCPUs (Intel Xeon).", "Our DFT code, HSE06 single point with band energies, 2 runs (8 atoms, 75 k-points): 35 s (bands at 1 k-point) and 80 s (bands at 3 k-points) on 16 vCPUs (AMD EPYC).", "Our DFT code, HSE06 single point (8 atoms, 75 k-points): 46 s on 16 vCPUs (AMD EPYC).", "Our DFT code, r²SCAN DFPT permittivity and Born charges with their ground state, stopped by an error (8 atoms, 32 k-points): 17 s on 16 vCPUs (AMD EPYC).", "Our DFT code, HSE06 DFPT permittivity and Born charges with their ground state (8 atoms, 32 k-points): 32 min on 16 vCPUs (AMD EPYC).", "Our DFT code, r²SCAN DFPT Γ-point phonons with their ground state (8 atoms, 32 k-points): 43 min on 4 vCPUs (Intel Xeon).", "pydefect, finite-size charge corrections, 19 runs: 2 to 3 s each on 4 vCPUs (AMD EPYC), summing to 52 s.", "Its runs, timed or not, include those on the perfect crystal, and the semilocal search for the defect's structures."]}}